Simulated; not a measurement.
{"formula": "NiAl2TeO6", "space_group": "C2/c", "property": "relaxed structure and formation energy", "method": {"name": "r²SCAN+U (U = 2.4 eV on Ni)", "program": "dft", "known_error": "On oxides and halides with a U in our tests, it missed measured formation enthalpies by 0.03 eV per atom and volumes by 1% on average. Its competing phases and elements may have used any of our builds. Put on one zero, their energies agreed within 0.13 meV per atom in nine of ten, but about one magnetic run in fifty ended in another state."}, "notes": ["A learned potential took the relaxation's first steps, and DFT finished it. No distortion of lower symmetry was looked for, except any that an order of spins or orbitals brings, so the crystal may be unstable against one.", "The values with spin–orbit coupling rest on a further run, with no atom moved and the spins started along c. All the others leave it out.", "The hull is built from a list of measured and predicted phases of these elements, in the same method. Most of those were relaxed by a learned potential and then loosely by DFT, which in a few left the potential's cell as it was.", "The energies of the metals with a U, and of O₂, F₂ and Cl₂, each have a shift that is fitted to measured formation enthalpies.", "A label such as O1 counts that element's sites, in the structure's order.", "The formation energy is relative to Ni's fitted energy, fcc Al, trigonal Te and O₂'s fitted energy.", "Our list of phases has no other structure of this formula, so none was compared.", "Its gap is called direct or indirect in the zone of the magnetic cell, which is twice as large as the crystal's primitive cell and folds its bands.", "In our tests on oxides of divalent Mn or Ni, the gap in r²SCAN with a U was mostly too narrow, by up to 1.8 eV.", "r²SCAN+U can choose the wrong magnetic order, or give one to a crystal that really has none."], "caution": "Some of these results are doubtful; see the notes after them.", "structure": {"cell": {"a": 10.09, "b": 8.578, "c": 5.442, "beta": 104.08}, "sites": [["Ni", "4e", 0, 0.0906, 0.25], ["Al", "8f", 0.2089, 0.4047, 0.2636], ["Te", "4e", 0, 0.7178, 0.25], ["O", "8f", 0.105, 0.1083, 0.6447], ["O", "8f", 0.1196, 0.2391, 0.1136], ["O", "8f", 0.1641, 0.4447, 0.5443]], "relaxed_in": "r²SCAN+U (U = 2.4 eV on Ni)", "before_relaxation": {"source": "a calculated one from the Alexandria database", "space_group": "C2/c", "cell": {"a": 10.119, "b": 8.703, "c": 5.475, "beta": 103.81}, "sites": [["Ni", "4e", 0, 0.0906, 0.25], ["Al", "8f", 0.2075, 0.4049, 0.2642], ["Te", "4e", 0, 0.7173, 0.25], ["O", "8f", 0.1058, 0.1072, 0.6438], ["O", "8f", 0.12, 0.2395, 0.1148], ["O", "8f", 0.1605, 0.4453, 0.5446]]}}, "values": {"formation_energy_eV_per_atom": -2.245, "energy_above_hull_meV_per_atom": 70, "band_gap_eV": 3.01, "gap_is_direct": false, "least_direct_gap_eV": 3.08, "density_g_per_cm3": 4.89, "volume_Å3_per_atom": 11.42, "magnetic_order": "antiferromagnetic", "kind_of_order_is_decided_in_this_method": false, "net_moment_μB_per_formula_unit": 0.0, "formation_energy_with_spin_orbit_eV_per_atom": -2.239, "band_gap_with_spin_orbit_eV": 2.99, "dimensions_of_bonding": 3, "is_polar": false, "nearest_neighbours_Å": {"Al–O": 1.73, "Te–O": 1.99, "Ni–O": 2.02}, "neighbours": {"Ni": "6 O (2 at 2.02 and 4 at 2.16 Å) [NiO₆ octahedron, angles 76 to 102°]", "Al": "4 O at 1.73 to 1.83 Å [AlO₄ tetrahedron, angles 104 to 117°]", "Te": "4 O (2 at 1.99 and 2 at 2.08 Å)", "O1": "1 Al at 1.83 Å, 1 Te at 1.99 Å and 2 Ni at 2.16 Å", "O2": "1 Al at 1.77 Å, 1 Ni at 2.02 Å and 1 Te at 2.08 Å", "O3": "2 Al at 1.73 and 1.74 Å (132° apart)"}, "shortest_distances_of_other_pairs_Å": {"Ni–Ni": 3.13, "Al–Al": 3.17, "Ni–Al": 3.36}, "lowest_mixture_of_other_formulas": [{"formula": "Ni2Te3O8", "space_group": "C2/c", "share_of_atoms": 0.433, "formation_energy_eV_per_atom": -1.225, "structure_is_from": "the Materials Project"}, {"formula": "Al2O3", "space_group": "R-3c", "share_of_atoms": 0.333, "formation_energy_eV_per_atom": -3.397, "structure_is_from": "the Materials Project"}, {"formula": "NiAl2O4", "space_group": "P4_122", "share_of_atoms": 0.233, "formation_energy_eV_per_atom": -2.794, "structure_is_from": "OQMD"}], "energy_above_that_mixture_meV_per_atom": 70}, "notes_on_the_results": {"notes": ["Through its 6 O, Ni shares edges with 2 Ni and 3 Te, and corners with 6 Al. Through its 4 O, Al shares corners with 3 Ni, 2 Al (Al–O–Al 132°) and 2 Te. Through its 4 O, Te shares edges with 3 Ni, and corners with 4 Al.", "The magnetic order is undecided, since the lowest states are too close to rank with confidence.", "Occupations of the d shells' natural orbitals, out of 1 for each spin, with U = 2.4 eV on Ni: Ni, majority 1.00 × 4, 0.99 and minority 1.00 × 3, 0.14, 0.12."]}, "run_times": {"relaxation_and_ground_state": ["The learned potential PET-OMat, first guess at the structure, which DFT may not use (20 atoms): 10 s on 4 vCPUs (AMD EPYC).", "r²SCAN+U single point, 7 runs (20 atoms): from 8 s (30 k-points, light settings) to 19 s (48 k-points, spin-polarised) on 4 vCPUs (AMD EPYC), summing to 92 s.", "r²SCAN+U single point, 10 runs (spin-polarised): from 8 s (40 atoms, 16 k-points, light settings) to 25 s (40 atoms, 90 k-points) on 16 vCPUs (AMD EPYC), summing to 2.0 min.", "r²SCAN+U relaxation (20 atoms, 48 k-points, spin-polarised, 6 steps): 15 s on 16 vCPUs (AMD EPYC).", "r²SCAN+U single point with band energies, 4 runs (40 atoms, spin-polarised): from 16 s (16 k-points, bands at 14 k-points) to 64 s (90 k-points, bands at 81 k-points) on 16 vCPUs (AMD EPYC), summing to 2.5 min.", "r²SCAN+U+SOC single point with band energies (40 atoms, 16 k-points, bands at 14 k-points): 40 s on 16 vCPUs (AMD EPYC).", "Together these used 93 vCPU-minutes."]}}